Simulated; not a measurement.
{"subject": "Si₃Ge with Ti on 2.08% of the Si sites (7.5×10²⁰ cm⁻³)", "series": ["Dopants on 2.08% of the Si sites of Si₃Ge (7.5×10²⁰ cm⁻³)", "Ti on Si in Si₃Ge"], "host": {"name": "Si₃Ge", "space_group": "P-4m2", "conventional_vectors_ang": {"a": [0.0, -3.886, 0.0], "b": [3.886, 0.0, 0.0], "c": [0.0, 0.0, 5.493]}, "about": "Its lattice was relaxed beforehand in our DFT code, with r²SCAN. It's an ordered model of an alloy whose real crystals are usually disordered.", "conduction_edge_at": "M", "valence_edge_at": "Γ"}, "cell": {"about": "One neutral dopant in a periodic cell with the undoped lattice, so the dopants form an ordered array, all of them substitutional, with no pairs, clusters or compensating defects. It doesn't show whether so much can be dissolved, or how much of it would be active in a real sample. In particular, one neutral dopant can't form a negative DX centre by taking another's electron.", "formula": "Ge16Si47Ti", "nearest_dopants_apart_ang": 11.0, "vectors_ang": [[0.0, 0.0, -10.985], [7.771, 7.771, 5.493], [7.771, -7.771, -5.493]]}, "structure": {"method": "r²SCAN in VASP 6.6.1 (our patched build), on a k-mesh of 3×3×3, through Γ, with our own optimiser. PBEsol first relaxed 12 starts with no symmetry in a cell of 64 atoms: the dopant on each of the 2 distinct sites, and on the best one or two, with its neighbours moved out or in, with a bond broken in either of two ways, and shaken. r²SCAN then relaxed the lowest few there, each with the symmetry that it nearly had, and the best once more with no symmetry and a bond stretched. A form with less symmetry is taken only if it's lower by about 0.03 eV. In r²SCAN, a dopant whose valence differs from the replaced atom's began with a moment, and unless one is given lost it, or was lower without it. A hybrid's own relaxation, which wasn't run, might trap a carrier that this leaves free.", "site": "Si 2g, beside 2 Si and 2 Ge", "point_group": "mm2", "keeps_the_site's_symmetry": true, "dopant's_move_ang": 0.04, "bonds_ang": ["Si 2.502", "Si 2.502", "Ge 2.508", "Ge 2.508"], "the_replaced_atom's_bonds_ang": ["Si 2.362", "Si 2.362", "Ge 2.396", "Ge 2.396"], "atoms_near_the_dopant_ang": ["Ti 0.000 0.000 0.000", "Si 2.082 0.000 1.388", "Si -2.082 0.000 1.388", "Ge 0.000 -1.998 -1.516", "Ge 0.000 1.998 -1.516", "Si 1.961 -1.956 2.678", "Si -1.961 -1.956 2.678", "Si -1.961 1.956 2.678", "Si 1.961 1.956 2.678", "Si 0.000 3.890 -0.048", "Si 0.000 -3.890 -0.048", "Si 3.927 0.000 -0.050", "Si -3.927 0.000 -0.050", "Si 1.957 -1.955 -2.876", "Si -1.957 -1.955 -2.876", "Si -1.957 1.955 -2.876", "Si 1.957 1.955 -2.876"]}, "lattice_strain": {"method": "r²SCAN in VASP 6.6.1 (our patched build): the doped cell's stress, less the undoped cell's and corrected for the plane waves' cutoff and the forces left on its atoms, over the host's stiffness. This is the strain that would free the cell, to first order, averaged over the dopant's orientations. It includes the free carriers' own effect. The bands below are at the undoped lattice, and the gap's further change is the undoped host's under this strain, in r²SCAN.", "known_error": "Against measured lattices, for 17 dopants in Si, Ge, diamond, GaAs, GaSb and two oxides, the median error in the strain over the dopants' density was 0.25 Å³, or 9%, with every sign right, which passed our check. In those oxides, Nb's in SrTiO₃ was 1% too large, and Sn's in In₂O₃ 37% too small. It has no layered host.", "mean_linear_strain_percent": 0.228, "by_axis_percent": {"across c": 0.212, "along c": 0.258}, "linear_strain_over_the_dopants'_density_ang3": 3.02, "gap's_further_change_eV": 0.011}, "bands": {"method": "Each method is a self-consistent run in VASP 6.6.1 (our patched build) on the structure above, with a Gaussian smearing of 0.08 eV and no spin–orbit coupling. Our own script unfolds its orbitals by projecting them on the host's Bloch states. A doped cell's band edge is where most of the weight of the host's edge state has gone, so the dopant's own states may lie in the gap beyond it. Where the dopant splits degenerate states, an edge or valley is the mean of those that fold onto one k-point of the cell. Changes are from the same cell with no dopant, and an edge's own shift is against the mean potential at the cores of the host's atoms beyond the dopant's neighbours. A share on an atom is that of the weight within all the atoms' spheres. Carriers count as free where over half of their orbital (or 35%, if that gives a whole number of them) lies on the host's few states nearest the edge, or nearly all on its nearest dozen, and the edge itself holds some. Two filled orbitals that share one such state evenly count as one. The plane waves reach 330 eV, with the PAW files Ge_GW, Si_GW and Ti_sv. The array folds host states near the conduction edge onto each other, and the dopant's self-consistent potential mixes them. The scattering potential is the root-mean-square matrix element between those that first become nearly level, about 0.21 eV from the edge and 0.57 Å⁻¹ apart, times the cell's volume. Where a second band is nearly level at the same wavevector, the mean includes the element with it too, which may be zero by symmetry. In the Born approximation the rate of scattering between them goes as its square. It isn't a mobility, and says nothing of scattering between other states. It's left out where the dopant mixes them strongly with further levels. Levels are from the doped cell's valence edge, and their ranges are over the k-points that were run. The dopant's own are the states with over a quarter of their weight on it, within the energies that were looked at.", "known_error": "For 11 isovalent dopants in tetrahedral hosts and In₂O₃, HSE06's change of gap, with the lattice free, always had the measured sign, and a median error of 0.02 eV, or 18% (15 to 34% in the meta-GGAs). It missed our check on the differences between one host's dopants. In our tests on F in ZnO and Al in Si, a cutoff of 620 eV with finer grids moved the meta-GGAs' change of gap, Fermi level and mass by at most 1%. For Al in 54 atoms of Si, a finer k-mesh moved HSE06's by 3%, 1% and under 1%. The array's shape matters. For 147 dopants in two shapes of cell, scaled to one concentration, r²SCAN's change of gap differed by a median of 0.012 eV (28% of it), and for one in ten by over 0.04 eV, or more than its own size.", "HSE06, a screened hybrid": {"k_mesh": "2×2×2, shifted off Γ", "spin": "It was run without spin.", "outcome": "It gives no free carriers.", "undoped_gap_eV": 0.908, "gap_change_eV": 0.171, "conduction_edge": {"shift_eV": 0.054, "weight_kept_percent": 89, "on_the_dopant_percent": 1.7}, "valence_edge": {"shift_eV": -0.117, "weight_kept_percent": 91, "on_the_dopant_percent": 11.0}, "gap_between_the_cell's_filled_and_empty_bands_at_the_k_points_run_eV": 1.069, "next_valleys": [{"band": "conduction", "at": "0.33 of the way from Γ to Z", "from_the_edge_when_undoped_eV": 0.179, "change_eV": -0.089}], "conduction_band_at_the_level_that_one_electron_for_each_dopant_would_reach": {"slope_over_the_undoped_band's": 0.73, "at_each_pair_of_k_points": [0.73, 0.72], "with_only_the_seven_nearest_put_down_to_the_array": 0.72, "with_the_array's_own_slowing": 0.61, "weight_kept_percent": 61, "on_the_dopant_percent": 41.0, "mostly_in_its_shell": "d", "on_the_replaced_atom_when_undoped_percent": 1.5}, "scattering_potential_for_electrons_eV_ang3": 72.0, "dopant's_own_levels": [{"shell": "d", "lies": "in the conduction band", "mean_eV": 1.78, "filled_percent": 0, "on_the_dopant_percent": 46}], "energies_looked_at_eV": [-1.1, 2.7]}, "r²SCAN, a meta-GGA": {"k_mesh": "6×6×6, shifted off Γ", "spin": "It was run without spin.", "outcome": "It gives no free carriers.", "undoped_gap_eV": 0.553, "gap_change_eV": 0.192, "conduction_edge": {"shift_eV": 0.07, "weight_kept_percent": 87, "on_the_dopant_percent": 1.3}, "valence_edge": {"shift_eV": -0.121, "weight_kept_percent": 88, "on_the_dopant_percent": 14.0}, "gap_between_the_cell's_filled_and_empty_bands_at_the_k_points_run_eV": 0.718, "next_valleys": [{"band": "conduction", "at": "0.33 of the way from Γ to Z", "from_the_edge_when_undoped_eV": 0.189, "change_eV": null}], "dopant's_own_levels": [{"shell": "d", "lies": "in the conduction band", "mean_eV": 1.24, "range_eV": [0.73, 2.34], "filled_percent": 0, "on_the_dopant_percent": 54}], "energies_looked_at_eV": [-1.2, 2.3]}, "TASK, a meta-GGA made for band gaps": {"k_mesh": "6×6×6, shifted off Γ", "spin": "It was run without spin.", "outcome": "It gives no free carriers.", "undoped_gap_eV": 0.757, "gap_change_eV": 0.19, "conduction_edge": {"shift_eV": 0.063, "weight_kept_percent": 89, "on_the_dopant_percent": 1.0}, "valence_edge": {"shift_eV": -0.127, "weight_kept_percent": 90, "on_the_dopant_percent": 13.0}, "gap_between_the_cell's_filled_and_empty_bands_at_the_k_points_run_eV": 0.94, "next_valleys": [{"band": "conduction", "at": "0.33 of the way from Γ to Z", "from_the_edge_when_undoped_eV": 0.254, "change_eV": null}], "dopant's_own_levels": [{"shell": "d", "lies": "in the conduction band", "mean_eV": 1.51, "range_eV": [0.96, 2.64], "filled_percent": 0, "on_the_dopant_percent": 55}], "energies_looked_at_eV": [-1.1, 2.6]}, "LAK, a meta-GGA made for gaps and bonding": {"k_mesh": "6×6×6, shifted off Γ", "spin": "It was run without spin.", "outcome": "It gives no free carriers.", "undoped_gap_eV": 0.929, "gap_change_eV": 0.156, "conduction_edge": {"shift_eV": 0.049, "weight_kept_percent": 88, "on_the_dopant_percent": 1.9}, "valence_edge": {"shift_eV": -0.107, "weight_kept_percent": 90, "on_the_dopant_percent": 13.0}, "gap_between_the_cell's_filled_and_empty_bands_at_the_k_points_run_eV": 0.989, "next_valleys": [{"band": "conduction", "at": "0.33 of the way from Γ to Z", "from_the_edge_when_undoped_eV": 0.156, "change_eV": null}], "dopant's_own_levels": [{"shell": "d", "lies": "in the conduction band", "mean_eV": 1.48, "range_eV": [1.01, 2.61], "filled_percent": 0, "on_the_dopant_percent": 57}], "energies_looked_at_eV": [-1.1, 2.6], "notes": ["The cell's own gap is narrower than that between these edges, since other states lie between them."]}}, "run_times": ["PBEsol relaxation of a doped cell in VASP, 12 runs (64 atoms): 213 to 340 s each on 8 vCPUs (AMD EPYC, Intel Xeon).", "r²SCAN relaxation of a doped cell in VASP, 3 runs (64 atoms): 457 to 1,877 s each on 16 vCPUs (AMD EPYC, Intel Xeon).", "r²SCAN relaxation of a doped cell in VASP (64 atoms): 750 s on 32 vCPUs (Intel Xeon).", "r²SCAN stress of the doped cell in VASP (64 atoms): 1,848 s on 32 vCPUs (Intel Xeon).", "r²SCAN stress of the undoped cell in VASP (64 atoms): 1,461 s on 32 vCPUs (AMD EPYC).", "r²SCAN bands of the doped cell in VASP (64 atoms): 1,352 s on 32 vCPUs (AMD EPYC).", "r²SCAN bands of the undoped cell in VASP (64 atoms): 530 s on 32 vCPUs (Intel Xeon).", "TASK bands of the doped cell in VASP (64 atoms): 1,231 s on 32 vCPUs (AMD EPYC).", "TASK bands of the undoped cell in VASP (64 atoms): 717 s on 32 vCPUs (Intel Xeon).", "LAK bands of the doped cell in VASP (64 atoms): 812 s on 32 vCPUs (Intel Xeon).", "LAK bands of the undoped cell in VASP (64 atoms): 839 s on 32 vCPUs (Intel Xeon).", "HSE06 bands of the doped cell in VASP (64 atoms): 1,741 s on 32 vCPUs (AMD EPYC).", "HSE06 bands of the undoped cell in VASP (64 atoms): 1,950 s on 32 vCPUs (AMD EPYC)."]}